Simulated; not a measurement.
{"step": "Ru(tmm)(CO)2* → Ru(CO)2* + tmm*", "abbreviations": {"tmm": "trimethylenemethane, C4H6"}, "face": "RuAl(100)", "about": "Part of a network of reactions for the thermal atomic layer deposition of RuAl on itself. The slab was cut from the crystal at rev-vdW-DF2's lattice (a = 2.993 Å), and is 8.8 Å thick, with its lowest 57% of atoms held and Al outermost. In rev-vdW-DF2 it had the lowest surface energy of 8 endings of 5 low-index faces that aren't polar, each in its smallest cell, at chemical potentials midway between those of the film's equilibria with its two neighbouring solids. In rev-vdW-DF2's tests of this slab with Cl, CO and an adatom, a finer k-mesh than the energies' moved an energy of adsorption by up to 0.02 eV (0.9%), a wider cell (where the site was the same) by 0.02 eV (0.9%), and more held layers by 0.02 eV (1.2%), where the percentages are of those energies' mean size.", "method": "Plane-wave PAW DFT in our DFT code. rev-vdW-DF2 made the structures and vibrations, from starts that learned potentials proposed, and r²SCAN+rVV10, optB88-vdW and RPBE are single points on those structures. optB88-vdW is close kin to rev-vdW-DF2, so their agreement shows little, and RPBE has no dispersion, so it binds large fragments too weakly. A star marks what is adsorbed. Each fragment is alone in its cell on a clean face, where a film that grows is crowded and rough. Energies are electronic, with no zero-point energy unless they say so. The slab is Al48Ru36, with its lowest 48 atoms held, in a cell of 1.07 nm² by 27.5 Å, with a dipole correction. Its k-mesh is 2×2 shifted for structures and 3×3 for energies, which are extrapolated from a Gaussian smearing of 0.2 eV. Each energy had a search for lower electronic states. rev-vdW-DF2's also tested for a magnet, and the other methods have spin only where it found one. Wavenumbers are with the slab held still, so by the reduced mass the stretch of a bond to one of its atoms is too low, by up to about half where that atom is much the lighter. Reactants and products are each at their lowest found, and apart, from runs that aren't among those timed here. Atoms count as bonded within 1.22 times the sum of their covalent radii plus 0.1 Å, and hollows of different stacking aren't told apart.", "search": "The learned potential PET-MAD began 32 scans, and refined the lowest, which it also tried at 24 other places. Another learned potential climbed from 32 copies of the lowest tops. DFT tried 3 of the lowest paths, and a lower one may exist. Moves between sites and conformers are taken to be faster than the step. One calculator jumped between all these structures, which is the likely cause of any warning on its trajectory's energy.", "known_errors": ["Against 15 barriers of small molecules on Ru, Rh, Ir and NiAl, derived from measurements (three are those of functionals that match molecular beams, one of them RPBE), the mean absolute error was 0.41 eV (46% of the mean size) in rev-vdW-DF2, 0.50 (55%) in r²SCAN+rVV10, 0.35 (39%) in optB88-vdW and 0.16 (18%) in RPBE. On average rev-vdW-DF2 put the 7 from the gas 0.56 eV (77%) too low, the 5 splittings on the surface 0.29 eV (31%) too low and the 3 recombinations 0.28 eV (22%) too high. In rev-vdW-DF2, 29 differences between them of over 0.2 eV (0.87 on average) were 58% off, and 86% had the right sign. So rev-vdW-DF2 missed our pass mark (0.2 eV and 25%, with differences under 50% off and 85% right in sign). RPBE met it. Trends between faces are barely tested. No measured case had a halogen, a precursor or a large ligand, or was on Mo or a silicide.", "In all 26 whole reactions that were checked against tabulated enthalpies (of metal halides, carbonyls and RuO₄), all four methods put the way from the gaseous precursor to the film too far uphill, by a mean 1.6 to 1.9 eV a molecule (47% to 57% of the mean size). Their spread doesn't show this error, and how it's shared among the steps is unknown.", "A random 162 steps were searched again on PET-MAD alone, about three times as hard and from another seed. In rev-vdW-DF2 its top was over 0.1 eV lower (about 14% of a typical barrier) in 24, and that much higher in 11. Only 10 of the lower ones were converged saddles that lead to the products, and those were at most 0.5 eV lower.", "As a test of the program alone, VASP made r²SCAN+rVV10 single points on the same structures for 1099 steps of smaller fragments without spin. Its barriers differed from our DFT code's by a mean 0.004 eV (0.6% of their mean size), and by at most 0.03."], "outcome": "The top is a saddle that was converged on DFT's forces, with a negative curvature along its mode. DFT relaxations from its two sides gave the structures before and after it. Those could stop at 0.05 eV/Å, so either may be a shelf and no true minimum. The Ru–C distance is already 2.67 Å in the minimum before this saddle, as such a bond is stretched in the reactant too.", "top_above_the_reactants_eV": {"rev-vdW-DF2": 0.33, "r²SCAN+rVV10": 0.34, "optB88-vdW": 0.32, "RPBE": 0.28, "range": "0.06 eV, 19% of their mean size (0.02 eV without RPBE)"}, "reaction_energy_eV": {"rev-vdW-DF2": -0.29, "r²SCAN+rVV10": -0.16, "optB88-vdW": -0.34, "RPBE": -0.54, "range": "0.38 eV, 114% of their mean size (0.18 eV without RPBE)", "signs": "agree"}, "rates": {"about": "By transition-state theory, at kT/h over the highest in free energy of the top and the two sides, with no tunnelling, diffusion or count of equivalent paths. Where two fragments meet, a constant is per site, and is to be multiplied by both coverages. The adsorbate's atoms vibrate harmonically on a rigid slab, with imaginary modes and those under 50 cm⁻¹ raised to that, which understates the entropy of what is loosely bound.", "°C": [200, 300, 400], "forward": {"rev-vdW-DF2_zero_point_change_to_the_top_eV": -0.03, "rev-vdW-DF2_prefactor_over_the_top_at_300_°C_per_s": "1.2e+13", "log10_rate_constant_per_s": {"rev-vdW-DF2": [9.8, 10.4, 10.9], "r²SCAN+rVV10": [9.7, 10.4, 10.8], "optB88-vdW": [9.9, 10.5, 10.9], "RPBE": [10.4, 10.9, 11.3], "range": [0.7, 0.5, 0.5], "range_without_RPBE": [0.2, 0.1, 0.1]}}, "backward": {"rev-vdW-DF2_zero_point_change_to_the_top_eV": -0.03, "rev-vdW-DF2_prefactor_over_the_top_at_300_°C_per_s": "4.6e+12", "log10_rate_constant_per_s": {"rev-vdW-DF2": [6.4, 7.5, 8.3], "r²SCAN+rVV10": [7.7, 8.6, 9.2], "optB88-vdW": [6.0, 7.2, 8.0], "RPBE": [4.3, 5.8, 6.8], "range": [3.4, 2.8, 2.4], "range_without_RPBE": [1.7, 1.4, 1.2]}}}, "in_rev-vdW-DF2": {"apart": {"Ru(tmm)(CO)2*": "Ru to 4 Al and 1 Ru; C to 1 Al (×3)", "Ru(CO)2*": "Ru to 4 Al and 1 Ru", "tmm*": "C to 1 Al (×3)"}, "along_the_path": {"before": {"eV_against_the_top_on_the_structures_mesh": -0.2, "parting_Ru1–C9_Å": 2.67, "bonded": "Ru to 4 Al and 1 Ru; C to 1 Al (×3)"}, "top": {"eV_against_the_top_on_the_structures_mesh": 0.0, "parting_Ru1–C9_Å": 2.85, "bonded": "Ru to 4 Al and 1 Ru; C to 2 Al; C to 1 Al (×2)"}, "after": {"eV_against_the_top_on_the_structures_mesh": -0.32, "parting_Ru1–C9_Å": 3.24, "bonded": "Ru to 4 Al and 1 Ru; C to 1 Al (×3)"}}, "at_the_top": {"bonds_to_the_slab_Å": {"Ru1–Al(s)": [2.43, 2.6, 2.62, 2.73], "Ru1–Ru(s)": [3.02], "C2–Al(s)": [2.51, 2.53], "C6–Al(s)": [2.11], "C9–Al(s)": [2.18]}, "own_bonds_Å": {"C2–C5": 1.43, "C5–C6": 1.45, "C5–C9": 1.44, "Ru1–C12": 1.89, "C12–O13": 1.17, "Ru1–C14": 1.89, "C14–O15": 1.17}, "bader_charge_e": -3.15, "bader_charges_e": {"Ru1": -0.82, "C2": -0.5, "C5": 0.0, "C6": -0.53, "C9": -0.51, "C12": 0.72, "O13": -1.16, "C14": 0.72, "O15": -1.16}, "work_function_eV": {"clean": 3.36, "with_it": 4.6}, "d_band_centre_of_the_bonded_atoms_when_clean_eV": -1.24, "largest_move_of_a_slab_atom_Å": 0.22, "wavenumbers_cm-1": "44i 41 52 57 75 114 119 128 145 166 212 295 353 362 409 424 449 461 482 489 494 516 645 665 713 790 844 878 969 988 1028 1038 1296 1308 1410 1421 1432 1855 1885 2906 2920 2968 2974 3035 3038", "structure_Å": "Ru1 0.00 0.00 1.69; C2 5.23 0.30 2.11; H3 6.16 0.80 2.43; H4 5.24 -0.74 2.49; C5 4.02 1.03 2.33; C6 4.03 2.48 2.27; H7 3.14 2.95 2.72; H8 4.95 2.94 2.64; C9 2.76 0.32 2.34; H10 2.85 -0.74 2.57; H11 1.97 0.82 2.94; C12 -0.30 -1.61 2.64; O13 -0.63 -2.57 3.23; C14 -1.00 1.31 2.63; O15 -1.74 2.02 3.19; Ru(s) 0.24 0.03 -1.32; Al(s) -0.18 2.06 0.11; Al(s) 2.27 0.41 0.22; Al(s) -1.83 -0.39 0.13; Al(s) 0.63 -2.00 0.11; Al(s) 4.85 -1.08 0.05; Al(s) 6.37 1.19 0.03; Al(s) 3.96 2.92 0.22"}}, "doubts": ["Some of these results are doubtful; see the notes after them."], "notes_on_the_results": {"doubts": ["Ru(tmm)(CO)2* is 0.11 eV higher in rev-vdW-DF2 in the lowest pose found with no bond past the usual limit."]}, "run_times": ["a search for a fragment's poses with the learned potential PET-MAD (99 atoms): 684 s on 16 vCPUs (AMD EPYC).", "a search for a step's saddles with the learned potential PET-MAD (99 atoms): 1,369 s on 16 vCPUs (AMD EPYC).", "rev-vdW-DF2 search for a saddle and its ends in our DFT code, with the learned potential PET-MAD choosing the steps, 5 runs (99 atoms): 299 to 959 s each on 16 vCPUs (AMD EPYC).", "rev-vdW-DF2 relaxation of a slab in our DFT code (84 atoms): 28 s on 16 vCPUs (AMD EPYC).", "rev-vdW-DF2 single point on a slab in our DFT code, with a search for lower electronic states, 3 runs (84 to 99 atoms): 16 to 390 s each on 16 vCPUs (AMD EPYC).", "r²SCAN+rVV10 single point on a slab in our DFT code, with a search for lower electronic states, 2 runs (84 to 99 atoms): 105 to 181 s each on 16 vCPUs (AMD EPYC).", "optB88-vdW single point on a slab in our DFT code, with a search for lower electronic states, 2 runs (84 to 99 atoms): 30 to 59 s each on 16 vCPUs (AMD EPYC).", "RPBE single point on a slab in our DFT code, with a search for lower electronic states, 2 runs (84 to 99 atoms): 25 to 44 s each on 16 vCPUs (AMD EPYC).", "searches for saddles and their ends with a learned potential, and not DFT (99 atoms): 36 s on one shared H100.", "rev-vdW-DF2 force constants of an adsorbate by finite differences in our DFT code, 3 runs (99 atoms): 547 to 659 s each on 16 vCPUs (AMD EPYC)."]}